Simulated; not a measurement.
{"formula": "K3SbS4", "space_group": "Cmc2_1", "property": "relaxed structure and ground state", "method": {"name": "r²SCAN", "program": "dft", "spin_orbit_shift_from": {"band gap": "r²SCAN+SOC", "formation energy": "r²SCAN+SOC"}, "in_general": "The crystal is relaxed with density functional theory in a plane-wave PAW code, using r²SCAN, a meta-GGA functional, with spin. DFT starts from a learned potential's guess (PET-MAD or PET-OMat) where that lies near the starting structure, and from the starting structure too where the guess goes far. A few collinear magnetic orders are tried wherever a moment survives, and the relaxation keeps the starting symmetry unless such an order lowers it. All this is at 0 K, for perfectly ordered crystals, without zero-point energy, spin–orbit coupling, a Hubbard U or long-range dispersion forces."}, "structure": {"cell": {"a": 10.723, "b": 11.382, "c": 7.721}, "sites": [["K", "4a", 0, 0.1984, 0], ["K", "8b", 0.2209, 0.466, 0.0073], ["Sb", "4a", 0, 0.2566, 0.501], ["S", "4a", 0, 0.0728, 0.3611], ["S", "4a", 0, 0.4081, 0.2934], ["S", "8b", 0.1786, 0.273, 0.6753]], "relaxed_in": "r²SCAN", "starting_structure": "a measured one from the Crystallography Open Database", "before_relaxation": {"space_group": "Cmc2_1", "cell": {"a": 10.712, "b": 11.289, "c": 7.705}, "sites": [["K", "4a", 0, 0.2007, 0], ["K", "8b", 0.2232, 0.4699, 0.0078], ["Sb", "4a", 0, 0.2547, 0.4996], ["S", "4a", 0, 0.071, 0.3553], ["S", "4a", 0, 0.4091, 0.2957], ["S", "8b", 0.1778, 0.2692, 0.6748]]}}, "values": {"volume_Å3_per_atom": 29.45, "density_g_per_cm3": 2.59, "formation_energy_eV_per_atom": -1.073, "cohesive_energy_eV_per_atom": 3.19, "band_gap_eV": 2.7, "least_direct_gap_eV": 2.7, "formation_energy_with_spin_orbit_eV_per_atom": -1.07, "band_gap_with_spin_orbit_eV": 2.7, "magnetic_order": "none"}, "measured": ["Measured at an unlisted temperature: a = 10.712 Å, b = 11.289 Å and c = 7.705 Å (Bensch and Dürichen, Zeitschrift für Kristallographie - New Crystal Structures 212, 95, 1997; COD 8103946). The relaxed volume is 1.1% larger. In the measured cell, the relaxed fractional coordinates put every atom within 0.06 Å of its measured place."], "notes_on_the_results": {"notes": ["Relaxed K₃SbS₄: space group Cmc2_1, 16 atoms in the primitive cell, 29.45 Å³ per atom, 2.59 g/cm³", "Neighbours: K1 has 7 S (5 at 3.13 to 3.29 and 2 at 3.72 Å). K2 has 6 S at 3.20 to 3.41 Å. Sb has 4 S (3 at 2.35 and 1 at 2.36 Å) [SbS₄ tetrahedron]. S1 has 1 Sb at 2.36 Å and 4 K (1 at 3.13, 2 at 3.23 and 1 at 3.27 Å). S2 has 1 Sb at 2.35 Å and 5 K (2 at 3.22, 1 at 3.29 and 2 at 3.31 Å). S3 has 1 Sb at 2.35 Å and 5 K at 3.20 to 3.72 Å. The shortest K–K distance is 3.86 Å and K–Sb 3.91 Å.", "Formation energy: −1.073 eV per atom, from bcc K (space group Im-3m), rhombohedral Sb (space group R-3m) and orthorhombic S₈ (space group Fddd).", "Magnetism: no moments survive from a start with parallel spins.", "Band gap (r²SCAN): 2.70 eV, direct, at Γ.", "Band gap in r²SCAN, with spin–orbit coupling: 2.70 eV, against 2.70 eV without it. With it the gap is direct, or nearly so.", "In r²SCAN the coupling raises the formation energy by 0.003 eV per atom, to −1.070."]}, "run_times": {"this_calculation": ["r²SCAN single point, 3 runs (16 atoms): from 6 s (16 k-points) to 18 s (96 k-points) on 4 vCPUs (AMD EPYC), summing to 40 s.", "r²SCAN relaxation (16 atoms, 3×3×3 k-mesh, 5 steps): 15 s on 16 vCPUs (AMD EPYC).", "r²SCAN single point with band energies (16 atoms, 3×3×3 k-mesh, bands at 49 k-points): 8 s on 16 vCPUs (AMD EPYC).", "r²SCAN single point with band energies (16 atoms, 3×3×3 k-mesh, bands at 4 k-points): 8 s on 4 vCPUs (AMD EPYC).", "r²SCAN+SOC single point with band energies (16 atoms, 16 k-points, bands at 10 k-points): 22 s on 16 vCPUs (AMD EPYC).", "Together these used 15 vCPU-minutes."]}}